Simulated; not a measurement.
{"formula": "YBi2IrO8", "space_group": "Cmmm", "property": "Bader charges", "method": {"name": "r²SCAN, with Bader's analysis of the density", "program": "our DFT code", "known_error": "In our tests on over 100 crystals, our DFT code's and VASP's mean charges of an element differed by 0.01 e in the median, and by about 0.3 e at most, in perchlorates, where our DFT code's match a calculation with all the electrons."}, "notes": ["Sites are numbered by element in the order of the structure's list, and are given only where an element's atoms differ by 0.05 e or more.", "A Bader charge is not an oxidation state: in a salt it's usually smaller, and in an alloy it also counts how the atoms share the space.", "Our own script averages the atoms' charges, and gives any maximum of the density on a bond between two like atoms of a non-metal or metalloid to those atoms.", "Electrons between the atoms, as in an electride, count as an atom's unless the density has a maximum there.", "The values leave out spin–orbit coupling.", "The remaining notes are on the crystal's structure and ground state.", "Without a U, r²SCAN can turn an insulating oxide or halide with moments into a metal.", "The magnetic orders were compared without spin–orbit coupling, which is strong on Ir, and can change which is lowest.", "r²SCAN can give a metal moments that are too large, or that the real one lacks, and can choose the wrong order."], "structure": {"cell": {"a": 7.023, "b": 7.095, "c": 6.79}, "sites": [["Y", "2a", 0, 0, 0], ["Bi", "4l", 0, 0.5, 0.2549], ["Ir", "2d", 0, 0, 0.5], ["O", "4i", 0, 0.3151, 0], ["O", "4j", 0, 0.2676, 0.5], ["O", "8o", 0.1832, 0, 0.2772]], "relaxed_in": "r²SCAN", "starting_structure": "a calculated one from the Alexandria database"}, "values": {"mean_charges_e": {"Y": 2.29, "Bi": 2.21, "Ir": 2.16, "O": -1.11}, "charges_of_unlike_sites_e": {"O1": -1.24, "O2": -0.98, "O3": -1.11}, "mean_basin_volumes_Å3": {"Y": 12.8, "Bi": 15.7, "Ir": 11.4, "O": 14.2}}, "ground_state": {"method": "r²SCAN", "program": "our DFT code", "energy_above_hull_meV_per_atom": 100, "magnetic_order": "antiferromagnetic"}, "notes_on_the_results": {"notes": ["The remaining notes are on the crystal's structure and ground state.", "The crystal's relaxation began in space group P2/m with 12 atoms in the primitive cell, and ended within 0.03 Å of the higher symmetry of space group Cmmm.", "Spin–orbit coupling takes the ground state's density of states at the Fermi level from 0.21 to 0.26 per eV per atom."]}, "run_times": {"this_property": ["Our DFT code, r²SCAN single point with Bader charges (24 atoms, 245 k-points, spin-polarised): 50 s on 16 vCPUs (AMD EPYC)."]}}